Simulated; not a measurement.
{"material": "amorphous SiO₂/largely crystalline HfO₂ with an oxide layer of 75% B and 25% In", "family": "dipole layers between amorphous silica and largely crystalline hafnia", "design": {"dopant": "B", "codopant": "In", "share": 25}, "added_cations_1e14_per_cm2": {"B": 5.44, "In": 1.81}, "method": "Learned potentials made this structure. NEP89 quenched the two films, and PET-MAD relaxed them, and then, with every mass set to 25 u, melted the middle of the stack at 5000 K, held it at 3200 K for 4.5 ps, cooled it to 1400 K in 9 ps and then to 100 K, and relaxed it. r²SCAN at 500 eV (PAW, Γ point, dipole correction) then relaxed it for up to 12 steps, towards 0.12 eV/Å. Atoms tagged 0 stayed where the potentials put them, and those tagged 2 moved as one body. The undoped stacks' and crystalline oxides' values were calculated beforehand in the DFT code, with the same PAW files. A threshold shift is the vacuum step of a blank, which is the same stack with a layer of HfO₂, less this stack's.", "check_against_measurements": "This method missed its check: for six elements, differences between mean shifts were 0.32 V off, where 0.25 was allowed and predicting no change gives 0.44. That supports a large change's direction, and not its size. The other quantities are unchecked. No measured shift was compared for B. No measured shift was compared for In.", "limits": "There is no silicon channel, gate metal or fixed charge, and the layer was put at the interface by hand. The potentials have no explicit long-range electrostatics. PET-MAD's energies favour large dipoles more than r²SCAN's do, so it probably exaggerates differences between layers. The slab's free faces can set its gap. The melt's height is fixed by an assumed volume for each oxide, which the added thickness mostly repeats.", "note": "This is one small glass. Its step scatters from glass to glass by 0.6 to 1.2 V, depending on the layer, so only the mean of many is a prediction. A state's shares are as the DFT code divides it among the atoms, and another division would give other shares.", "zero_of_the_shifts": "The blank only adds HfO₂ to HfO₂, which should shift nothing, yet its vacuum step lies 0.26 ± 0.05 V from that of the stack with no layer, for an unknown cause. So the zero of these shifts is unsure by about that much, and those from the blank were mostly more negative than the measured ones. This layer's mean shift is negative from the blank and positive from the stack with no layer, so the calculation doesn't show which way it moves a threshold.", "threshold_shift_of_all_cells_V": {"mean": -0.153, "standard_error": 0.076, "cells": 126, "mean_from_the_stack_with_no_layer": 0.111}, "r2SCAN": {"vacuum_step_hafnia_less_silica_eV": -1.74, "slab_gap_eV": 3.889, "highest_filled_state_shares": {"Si": 0.03, "O": 0.94, "Hf": 0.01, "B": 0.02, "In": 0.01}, "lowest_empty_state_shares": {"Si": 0.0, "O": 0.39, "Hf": 0.6, "B": 0.0, "In": 0.01}, "threshold_shift_V": -0.282, "largest_force_left_eV_per_angstrom": 0.075, "dopants": {"B": {"effective_coordination_number": 2.79, "oxygen_bond_angstrom": 1.35, "share_of_its_oxygens_on_Si": 0.13, "share_of_its_oxygens_on_Hf": 0.53}, "In": {"effective_coordination_number": 5.05, "oxygen_bond_angstrom": 2.157, "share_of_its_oxygens_on_Si": 0.33, "share_of_its_oxygens_on_Hf": 0.56}}, "Si_O_Si_bridges": 44, "oxygens_on_one_Si": 8, "O_O_bonds": 0}, "structure_from_the_learned_potentials": {"cell_angstrom": [10.5, 10.5, 29.0], "elements": "Si O Si O Si O Si Si O O O Si O Si O O O Si O O O O Si O Si O O O O Si O O O O O O Si Si Si Si Si O O O O O Si O O O O O O O O O Si O O O Si Si O O O Si O Si O O Si Si O O Hf Hf O O Hf O Hf O O O O Hf Hf O Hf O Hf O O Hf O O O O O Hf O Hf O O O O Hf O O O O Hf O O Hf O O Hf Hf O O Hf O Hf Hf O Hf O O O Hf O O O Hf O O O O O O Hf Hf O O O O B O B O B B O In B O B In O O O O O", "tags": "01010000111111011111110110011001001011101000011110000010000101001101001012122112212112211222111221112121111122121111221112221212122122122212122211111111111111111111", "positions_angstrom": [[3.743, 9.258, 7.434], [4.662, 1.306, 13.406], [0.996, 9.025, 6.593], [3.299, 2.093, 11.134], [5.669, 6.847, 7.6], [3.729, 0.395, 7.648], [1.188, 6.043, 6.273], [9.689, 3.949, 6.042], [8.444, 9.247, 12.932], [1.737, 8.072, 12.959], [7.48, 3.541, 12.617], [8.744, 1.287, 9.536], [1.664, 6.937, 10.002], [1.821, 5.387, 10.5], [6.398, 7.084, 9.025], [7.356, 6.939, 13.474], [2.042, 2.06, 13.609], [6.396, 7.072, 14.781], [0.433, 4.651, 10.018], [9.033, 0.043, 10.601], [5.32, 4.861, 13.122], [10.124, 3.612, 12.767], [3.985, 4.706, 6.395], [8.762, 1.358, 12.88], [3.252, 1.52, 12.663], [5.349, 4.508, 5.469], [6.988, 3.467, 7.302], [8.858, 2.579, 10.534], [2.828, 10.366, 12.59], [10.188, 5.199, 8.707], [9.614, 4.097, 7.669], [0.281, 10.255, 12.817], [8.946, 6.193, 8.992], [3.477, 3.138, 6.633], [1.699, 5.528, 12.11], [4.702, 2.614, 8.715], [6.324, 4.402, 11.92], [8.432, 7.675, 12.512], [4.088, 3.171, 10.156], [4.295, 1.884, 7.33], [8.871, 2.85, 12.188], [2.595, 9.152, 6.285], [4.532, 5.652, 7.645], [8.241, 4.316, 5.336], [0.747, 9.041, 8.203], [3.059, 4.445, 10.014], [0.924, 6.637, 13.074], [8.033, 7.736, 10.95], [9.904, 7.013, 12.6], [8.18, 1.117, 6.298], [0.695, 7.567, 5.926], [9.844, 1.242, 8.308], [0.072, 10.287, 6.104], [0.232, 5.026, 5.456], [1.361, 9.414, 10.591], [2.716, 5.594, 5.87], [6.854, 4.629, 6.151], [5.634, 1.477, 6.518], [7.288, 1.22, 8.709], [5.426, 3.53, 10.93], [9.772, 1.103, 6.656], [9.192, 10.477, 12.226], [5.046, 8.304, 7.097], [3.22, 8.6, 8.827], [7.128, 5.397, 10.924], [7.631, 6.555, 9.925], [6.85, 6.189, 6.661], [1.721, 8.415, 9.371], [0.929, 5.877, 7.884], [10.278, 2.436, 5.858], [1.572, 9.447, 12.152], [7.044, 1.832, 7.213], [1.302, 10.366, 18.772], [3.093, 3.115, 21.651], [4.647, 9.903, 14.153], [1.844, 6.607, 23.237], [5.947, 4.861, 23.661], [4.848, 6.778, 17.977], [5.89, 8.378, 17.392], [0.697, 4.858, 23.664], [1.844, 3.109, 23.237], [7.09, 1.229, 19.297], [8.342, 3.108, 21.651], [2.022, 7.982, 18.707], [5.692, 10.149, 16.003], [9.756, 8.357, 22.133], [7.094, 3.109, 23.238], [9.36, 3.011, 18.09], [3.266, 3.27, 19.44], [0.7, 8.358, 23.658], [4.506, 8.361, 22.133], [5.621, 10.111, 21.848], [4.394, 4.962, 19.996], [8.044, 2.972, 19.561], [1.584, 2.605, 18.604], [0.699, 1.359, 23.66], [8.341, 6.612, 21.651], [4.417, 9.889, 17.878], [9.59, 4.955, 19.976], [3.109, 10.001, 19.519], [3.14, 4.862, 23.609], [8.427, 6.485, 19.548], [0.37, 6.606, 21.848], [5.254, 2.983, 18.834], [3.844, 4.316, 17.353], [9.66, 5.052, 16.388], [8.186, 10.129, 19.577], [9.532, 8.334, 19.99], [0.372, 3.109, 21.847], [3.09, 10.108, 21.65], [5.875, 5.574, 15.312], [9.757, 4.857, 22.134], [7.673, 5.861, 17.588], [7.029, 4.813, 19.679], [0.273, 8.66, 17.961], [3.782, 1.313, 19.996], [8.391, 1.363, 23.609], [1.843, 10.108, 23.234], [3.274, 6.629, 19.479], [9.543, 1.329, 20.048], [4.692, 1.605, 16.979], [9.757, 1.36, 22.134], [5.948, 1.359, 23.663], [7.092, 6.61, 23.236], [0.07, 1.389, 18.104], [3.141, 8.359, 23.608], [5.826, 4.891, 18.03], [3.141, 1.361, 23.602], [9.67, 6.912, 17.845], [8.388, 4.86, 23.606], [4.506, 4.86, 22.134], [1.971, 5.114, 19.175], [8.392, 8.36, 23.609], [8.341, 10.111, 21.652], [1.182, 0.08, 14.96], [5.62, 3.11, 21.849], [3.091, 6.61, 21.651], [5.949, 8.362, 23.66], [9.331, 10.17, 17.945], [0.368, 10.108, 21.848], [4.227, 8.394, 20.088], [4.509, 1.359, 22.132], [7.095, 10.11, 23.238], [5.62, 6.611, 21.846], [7.077, 8.502, 18.936], [5.047, 7.945, 14.639], [0.584, 9.078, 16.066], [5.034, 4.872, 14.453], [7.165, 7.784, 16.008], [5.555, 2.498, 17.571], [1.879, 3.943, 16.113], [3.217, 4.202, 16.152], [4.862, 0.273, 16.904], [6.529, 3.236, 16.998], [0.565, 4.438, 17.819], [4.81, 8.045, 11.759], [4.365, 7.001, 11.279], [8.966, 5.928, 17.077], [1.109, 3.899, 14.127], [3.054, 10.208, 15.272], [0.474, 1.406, 16.134], [5.221, 9.147, 12.287], [1.003, 5.934, 14.478], [3.872, 4.306, 14.918]]}, "structure_after_r2SCAN": {"cell_angstrom": [10.5, 10.5, 29.0], "elements": "Si O Si O Si O Si Si O O O Si O Si O O O Si O O O O Si O Si O O O O Si O O O O O O Si Si Si Si Si O O O O O Si O O O O O O O O O Si O O O Si Si O O O Si O Si O O Si Si O O Hf Hf O O Hf O Hf O O O O Hf Hf O Hf O Hf O O Hf O O O O O Hf O Hf O O O O Hf O O O O Hf O O Hf O O Hf Hf O O Hf O Hf Hf O Hf O O O Hf O O O Hf O O O O O O Hf Hf O O O O B O B O B B O In B O B In O O O O O", "tags": "01010000111111011111110110011001001011101000011110000010000101001101001012122112212112211222111221112121111122121111221112221212122122122212122211111111111111111111", "positions_angstrom": [[3.743, 9.258, 7.434], [4.744, 1.586, 13.194], [0.996, 9.025, 6.593], [3.23, 2.213, 11.01], [5.669, 6.847, 7.6], [3.729, 0.395, 7.648], [1.188, 6.043, 6.273], [9.689, 3.949, 6.042], [8.6, 9.264, 12.902], [1.884, 8.17, 12.85], [7.424, 3.506, 12.581], [8.747, 1.31, 9.532], [1.614, 6.997, 9.998], [1.826, 5.436, 10.444], [6.398, 7.084, 9.025], [7.562, 6.959, 13.414], [2.106, 2.288, 13.525], [6.509, 7.284, 14.602], [0.436, 4.674, 10.026], [9.076, 0.075, 10.588], [5.45, 5.113, 13.025], [10.071, 3.675, 12.834], [3.985, 4.706, 6.395], [8.79, 1.38, 12.878], [3.286, 1.741, 12.555], [5.349, 4.508, 5.469], [6.988, 3.467, 7.302], [8.876, 2.603, 10.537], [2.867, 10.546, 12.608], [10.188, 5.199, 8.707], [9.614, 4.097, 7.669], [0.387, 10.387, 12.739], [8.946, 6.193, 8.992], [3.477, 3.138, 6.633], [1.839, 5.581, 12.045], [4.702, 2.614, 8.715], [6.359, 4.461, 11.86], [8.598, 7.711, 12.427], [4.071, 3.275, 10.079], [4.295, 1.884, 7.33], [8.858, 2.876, 12.194], [2.595, 9.152, 6.285], [4.532, 5.652, 7.645], [8.241, 4.316, 5.336], [0.747, 9.041, 8.203], [3.063, 4.549, 9.869], [1.093, 6.723, 12.966], [8.084, 7.785, 10.9], [10.078, 7.075, 12.432], [8.18, 1.117, 6.298], [0.695, 7.567, 5.926], [9.844, 1.242, 8.308], [0.072, 10.287, 6.104], [0.232, 5.026, 5.456], [1.463, 9.539, 10.544], [2.716, 5.594, 5.87], [6.854, 4.629, 6.151], [5.634, 1.477, 6.518], [7.288, 1.22, 8.709], [5.37, 3.667, 10.896], [9.772, 1.103, 6.656], [9.28, 10.53, 12.203], [5.046, 8.304, 7.097], [3.22, 8.6, 8.827], [7.231, 5.397, 10.886], [7.654, 6.591, 9.905], [6.85, 6.189, 6.661], [1.726, 8.462, 9.37], [0.929, 5.877, 7.884], [10.278, 2.436, 5.858], [1.672, 9.558, 12.101], [7.044, 1.832, 7.213], [1.593, 10.675, 18.423], [3.404, 3.448, 21.318], [4.865, 10.197, 13.955], [2.156, 6.94, 22.904], [6.259, 5.195, 23.328], [5.106, 7.075, 17.685], [6.11, 8.712, 17.225], [1.009, 5.191, 23.33], [2.156, 3.442, 22.904], [7.324, 1.417, 18.868], [8.654, 3.442, 21.318], [2.324, 8.294, 18.386], [5.981, 10.436, 15.716], [10.068, 8.69, 21.8], [7.406, 3.443, 22.904], [9.622, 3.307, 17.874], [3.571, 3.584, 19.137], [1.011, 8.691, 23.324], [4.818, 8.694, 21.8], [5.933, 10.444, 21.514], [4.736, 5.305, 19.674], [8.189, 3.222, 19.19], [1.827, 2.895, 18.449], [1.011, 1.693, 23.327], [8.653, 6.946, 21.317], [4.71, 10.259, 17.603], [9.983, 5.363, 19.62], [3.388, 10.332, 19.203], [3.452, 5.196, 23.276], [8.724, 6.836, 19.2], [0.682, 6.939, 21.514], [5.646, 3.297, 18.679], [4.15, 4.502, 17.165], [9.94, 5.197, 16.149], [8.514, 10.406, 19.253], [9.868, 8.657, 19.649], [0.684, 3.443, 21.514], [3.402, 10.442, 21.316], [5.945, 5.824, 15.224], [10.068, 5.191, 21.801], [7.974, 6.143, 17.26], [7.367, 5.178, 19.394], [0.572, 8.956, 17.621], [4.084, 1.626, 19.668], [8.703, 1.696, 23.276], [2.155, 10.441, 22.901], [3.567, 6.959, 19.179], [9.772, 1.61, 19.724], [5.174, 1.949, 16.748], [10.069, 1.693, 21.8], [6.26, 1.693, 23.329], [7.404, 6.944, 22.903], [0.344, 1.701, 17.811], [3.453, 8.693, 23.274], [6.118, 5.216, 17.773], [3.452, 1.695, 23.269], [9.985, 7.183, 17.462], [8.7, 5.194, 23.272], [4.818, 5.194, 21.801], [2.308, 5.409, 18.989], [8.704, 8.693, 23.276], [8.652, 10.444, 21.319], [1.492, 0.473, 14.721], [5.932, 3.443, 21.516], [3.403, 6.943, 21.317], [6.261, 8.696, 23.327], [9.63, 10.47, 17.615], [0.68, 10.442, 21.514], [4.554, 8.734, 19.747], [4.82, 1.693, 21.798], [7.406, 10.443, 22.905], [5.932, 6.945, 21.513], [7.404, 8.728, 18.692], [5.218, 8.195, 14.301], [0.869, 9.422, 15.762], [5.136, 5.099, 14.338], [7.262, 8.06, 15.798], [6.024, 2.748, 17.463], [2.069, 4.228, 16.091], [3.405, 4.423, 16.016], [5.199, 0.615, 16.621], [7.06, 3.493, 16.982], [0.75, 4.778, 17.815], [5.01, 8.424, 11.585], [4.564, 7.345, 11.2], [9.262, 6.153, 16.75], [0.89, 4.022, 14.35], [3.351, 10.605, 15.183], [0.665, 1.842, 15.819], [5.404, 9.572, 12.031], [1.142, 6.091, 14.397], [4.001, 4.49, 14.769]]}, "run_times": ["melt and quench of 2 cells with the learned potential PET-MAD, 64 runs (164 atoms): 2,029 to 5,369 s each on 4 vCPUs (AMD EPYC, Intel Xeon).", "r²SCAN relaxation, 127 runs (164 atoms): 110 to 740 s each on 16 vCPUs (AMD EPYC, Intel Xeon).", "HSE06 single point, 4 runs (164 atoms): 589 to 679 s each on 16 vCPUs (AMD EPYC)."]}